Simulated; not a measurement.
{"formula": "AuGaAl", "space_group": "P4/nmm", "property": "plasma frequency and Fermi velocity", "method": {"name": "r²SCAN", "program": "The DFT code and BoltzTraP2 26.3.1", "known_error": "In our tests on 28 metals, its plasma frequencies missed the measured ones by 13% in the median and were mostly too high, most of all in the magnets Fe and FeSn, at 1.7 and 2.6 times the measured."}, "notes": ["BoltzTraP2 interpolated the bands from 432 irreducible k-points. The sums over the Fermi surface are at 300 K, without spin–orbit coupling. The plasma frequency is Drude's, unscreened. All electrons are taken to have one mean free path λ, which isn't calculated. Correlations that make electrons heavier are left out."], "structure": {"origin_choice": 2, "cell": {"a": 4.287, "c": 6.001}, "sites": [["Au", "2c", 0.25, 0.25, 0.2612], ["Ga", "2a", 0.75, 0.25, 0], ["Al", "2b", 0.75, 0.25, 0.5]], "relaxed_in": "r²SCAN", "starting_structure": "a calculated one from the Open Quantum Materials Database"}, "values": {"plasma_frequency_eV": 7.25, "rms_fermi_velocity_1e5_m_per_s": 11.0, "resistivity_times_mean_free_path_1e-16_ohm_m2": 11.0, "lowest_plasma_frequency_eV": 6.68, "highest_plasma_frequency_eV": 7.52, "resistivity_times_mean_free_path_along_best_axis_1e-16_ohm_m2": 10.2, "resistivity_times_mean_free_path_along_worst_axis_1e-16_ohm_m2": 13.2}, "ground_state": {"method": "r²SCAN", "program": "dft", "energy_above_hull_meV_per_atom": 0, "magnetic_order": "none"}, "notes_on_the_results": {"notes": ["The plasma frequency is 7.52 eV in the ab plane and 6.68 along c, with a root mean square of 7.25.", "The resistivity times λ is 10.2 × 10⁻¹⁶ Ω m² in the ab plane and 13.2 along c, with a harmonic mean of 11.0."]}, "run_times": {"this_property": ["r²SCAN single point with band energies, 4 runs (6 atoms, 392 k-points): from 7 s (bands at 75 k-points) to 28 s (bands at 320 k-points) on 4 vCPUs, summing to 77 s.", "r²SCAN single point with band energies (6 atoms, 392 k-points, bands at 432 k-points): 7 s on 16 vCPUs (Intel Xeon).", "BoltzTraP2, band interpolation and Boltzmann transport, 3 runs (6 atoms, 5 bands): from 13 s (75 irreducible k-points) to 17 s (432 irreducible k-points) on 4 vCPUs (AMD EPYC), summing to 43 s.", "Together these used 9.9 vCPU-minutes."]}}